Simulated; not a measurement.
{"formula": "BiScSbO6", "space_group": "P-31c", "property": "Bader charges", "method": {"name": "r²SCAN, with Bader's analysis of the density", "program": "our DFT code", "known_error": "In our tests on over 100 crystals, our DFT code's and VASP's mean charges of an element differed by 0.01 e in the median, and by about 0.3 e at most, in perchlorates, where our DFT code's match a calculation with all the electrons."}, "notes": ["A Bader charge is not an oxidation state: in a salt it's usually smaller, and in an alloy it also counts how the atoms share the space.", "Our own script averages the atoms' charges, and gives any maximum of the density on a bond between two like atoms of a non-metal or metalloid to those atoms.", "Electrons between the atoms, as in an electride, count as an atom's unless the density has a maximum there.", "The values leave out spin–orbit coupling.", "The remaining notes are on the crystal's structure and ground state.", "By the formula's charges, its Bi or Sb has a partly filled s shell, so in the real crystal those ions may split into two valences and open a gap. In our tests BaBiO₃, SrBiO₃ and BiO₂ were metals with one Bi site, but had gaps in lower forms with two."], "values": {"mean_charges_e": {"Bi": 2.29, "Sc": 2.12, "Sb": 3.05, "O": -1.24}, "mean_basin_volumes_Å3": {"Bi": 15.8, "Sc": 8.3, "Sb": 9.0, "O": 13.9}}, "structure": {"cell": {"a": 5.361, "c": 9.352}, "sites": [["Bi", "2b", 0, 0, 0], ["Sc", "2c", "1/3", "2/3", 0.25], ["Sb", "2d", "2/3", "1/3", 0.25], ["O", "12i", 0.0158, 0.3609, 0.6351]], "relaxed_in": "r²SCAN", "starting_structure": "a calculated one from the Alexandria database"}, "ground_state": {"method": "r²SCAN", "program": "our DFT code", "energy_above_hull_meV_per_atom": 108, "magnetic_order": "none"}, "run_times": {"this_property": ["Our DFT code, r²SCAN single point with Bader charges (18 atoms, 486 k-points): 8 s on 16 vCPUs (AMD EPYC)."]}}